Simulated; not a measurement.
{"formula": "CeRhSb", "space_group": "F-43m", "property": "effective masses", "method": {"name": "r²SCAN without spin–orbit coupling or phonons, as the bare bands' conductivity masses, averaged over each edge's carriers at 300 K", "program": "The DFT code and BoltzTraP2 26.3.1"}, "notes": ["The distance to the next band is the least at one k-point, among the states within 0.1 eV of the edge.", "Spin–orbit coupling on its heavy atoms can change the masses markedly.", "Coordinates of k are in the reciprocal axes of the conventional cell.", "The remaining notes are on the crystal's structure and ground state.", "r²SCAN leaves the 4f electron of trivalent Ce at the Fermi level, which can make an insulator a metal. A partly filled 4f shell has several states in r²SCAN, and a calculation can end in one that is up to 0.1 eV per atom above the lowest."], "caution": "Some of these results are doubtful; see the notes after them.", "values": {"electron_mass_mₑ": 17, "electron_density_of_states_mass_mₑ": 35, "effective_density_of_conduction_states_at_300_K_per_cm3": 5.2e+21, "conduction_bottom_at": "near k = (0.22, 0.22, 0.22)", "distance_to_the_next_conduction_band_eV": 0.06, "hole_mass_mₑ": 1.0, "hole_density_of_states_mass_mₑ": 3.7, "effective_density_of_valence_states_at_300_K_per_cm3": 1.8e+20, "valence_top_at": "Γ", "distance_to_the_next_valence_band_eV": 0.0}, "structure": {"cell": {"a": 6.593}, "sites": [["Ce", "4a", 0, 0, 0], ["Rh", "4c", 0.25, 0.25, 0.25], ["Sb", "4b", 0.5, 0.5, 0.5]], "relaxed_in": "r²SCAN", "starting_structure": "a calculated one from the Alexandria database"}, "ground_state": {"method": "r²SCAN", "program": "dft", "energy_above_hull_meV_per_atom": 29, "magnetic_order": "none"}, "notes_on_the_results": {"notes": ["Three bands meet at the valence top, to within 5 meV.", "The gap of these bands, 0.31 eV, is well under HSE06's with spin–orbit coupling, 0.78, so their edges may be other states than the real ones, or have other shapes.", "The conduction band may be cerium's 4f, which r²SCAN misplaces.", "The remaining notes are on the crystal's structure and ground state.", "The crystal lies 29 meV per atom above another structure of this formula, a measured one (COD 4001286) in space group Pnma.", "In r²SCAN, a gap as narrow as this crystal's is often half the real one, or less."], "on_the_method": {"known_error": "We have no test on bands as narrow as its electrons', whose masses depend strongly on the functional, and whose real carriers often hop as small polarons."}}, "run_times": {"this_property": ["r²SCAN single point with band energies, 7 runs (3 atoms, 7×7×7 k-mesh): from 8 s (bands at 35 k-points) to 26 s (bands at 320 k-points) on 4 vCPUs (Intel Xeon), summing to 1.8 min.", "BoltzTraP2, band interpolation and Boltzmann transport (3 atoms, 10 bands, 571 irreducible k-points): 39 s on 4 vCPUs (AMD EPYC).", "Together these used 9.9 vCPU-minutes."]}}